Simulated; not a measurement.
{"formula": "CeCrF5", "space_group": "C2/c", "property": "effective masses", "method": {"name": "r²SCAN+U without spin–orbit coupling or phonons, as the bare bands' conductivity masses, averaged over each edge's carriers at 300 K", "program": "The DFT code and BoltzTraP2 26.3.1"}, "notes": ["A carrier's mass is the harmonic mean over directions.", "The distance to the next band is the least at one k-point, among the states within 0.1 eV of the edge.", "A density-of-states mass is that of one band with both spins which would hold as many carriers.", "The moments are held in their order, which a real crystal may have lost at 300 K. Another order, even of nearly the same energy, can halve or double a heavy mass.", "Values are capped at 50 mₑ. A heavier mass is only rough, and the interpolation's noise can make it far too light.", "These masses can depend strongly on the U, and with the same U two codes differed by a quarter in one of our tests. Real carriers in such a crystal may hop as small polarons, which are left out.", "Coordinates of k are in the reciprocal axes of the conventional cell.", "The remaining notes are on the crystal's structure and ground state.", "In our tests on five chlorides and bromides, the gap in r²SCAN with a U was up to 1.5 eV too narrow. We have tested no fluoride, whose gap may be several eV too narrow.", "r²SCAN+U can choose the wrong magnetic order, or give one to a crystal that really has none."], "caution": "Some of these results are doubtful; see the notes after them.", "values": {"electron_mass_mₑ": 14, "electron_masses_by_direction_mₑ": {"along c": 7.5, "normal to the bc plane": 14, "along b": "over 50"}, "electron_density_of_states_mass_mₑ": 12, "effective_density_of_conduction_states_at_300_K_per_cm3": 1.1e+21, "conduction_bottom_at": "near k = (0.45, 0.04, 0.01)", "distance_to_the_next_conduction_band_of_its_spin_eV": 0.0, "distance_to_the_conduction_bottom_of_the_other_spin_eV": 0.89, "hole_mass_mₑ": 16, "hole_masses_by_direction_mₑ": {"along c": 8.1, "along b": 18, "normal to the bc plane": "over 50"}, "hole_density_of_states_mass_mₑ": 12, "effective_density_of_valence_states_at_300_K_per_cm3": 1.1e+21, "valence_top_at": "near k = (0, 0.53, 0)", "distance_to_the_next_valence_band_of_its_spin_eV": 0.0, "distance_to_the_valence_top_of_the_other_spin_eV": "over 3"}, "structure": {"cell": {"a": 9.184, "b": 7.348, "c": 7.625, "beta": 113.32}, "sites": [["Ce", "4e", 0, 0.4429, 0.25], ["Cr", "4a", 0, 0, 0], ["F", "4e", 0, 0.1046, 0.25], ["F", "8f", 0.0128, 0.3217, 0.9643], ["F", "8f", 0.2295, 0.0364, 0.6214]], "relaxed_in": "r²SCAN+U (U = 1 eV on Ce and 1 eV on Cr)", "starting_structure": "a calculated one from the Alexandria database"}, "ground_state": {"method": "r²SCAN+U", "program": "dft", "energy_above_hull_meV_per_atom": 90, "magnetic_order": "ferromagnetic", "kind_of_order_is_decided_in_this_method": false}, "notes_on_the_results": {"notes": ["Electrons, whose edge lies at a point near k = (0.45, 0.04, 0.01): 7.49 mₑ along c, 14.3 normal to the bc plane and 74 along b, with a harmonic mean of 13.8. Their density-of-states mass, that of one band with both spins which would hold as many carriers as all their valleys do, is 12.2 mₑ. At the edge's own wavevector, the next band of its spin lies 0.03 eV higher. Among the states within 0.1 eV of the edge, that vertical distance falls to zero. The other spin's edge lies about 0.89 eV higher.", "Holes, whose edge lies at a point near k = (0, 0.53, 0): 8.09 mₑ along c, 17.9 along b and 330 normal to the bc plane, with a harmonic mean of 16.4. Their density-of-states mass, that of one band with both spins which would hold as many carriers as all their valleys do, is 12.3 mₑ. At the edge's own wavevector, the next band of its spin lies 0.09 eV lower. Among the states within 0.1 eV of the edge, that vertical distance falls to zero. The other spin's edge lies about 4.87 eV lower.", "HSE06 puts the conduction bottom at Γ, so the electrons' masses may differ from these.", "The gap of these bands, 1.83 eV, is well under HSE06's, 3.77, but HSE06 can overstate the gaps of such compounds, so either may be the nearer.", "The conduction band may be cerium's 4f, which r²SCAN misplaces.", "The remaining notes are on the crystal's structure and ground state.", "The lowest calculated mixture of competing phases rests on the fitted energy of Cr, with which that metal's compounds are usually off by 0.1 eV for each of its atoms, and seldom by over 0.3. Alloys and other metal-rich compounds of Cr are left out in r²SCAN+U, and one of them might lower the mixture.", "The magnetic order is undecided, since the lowest states are too close to rank with confidence."], "on_the_method": {"known_error": "We have no test on magnets or on bands as narrow as its electrons' and holes', whose masses depend strongly on the functional and the U, and whose real carriers often hop as small polarons."}}, "run_times": {"this_property": ["r²SCAN+U single point with band energies, 6 runs (14 atoms, 192 k-points, spin-polarised): from 29 s (bands at 72 k-points) to 2.4 min (bands at 320 k-points) on 16 vCPUs, summing to 8.1 min.", "BoltzTraP2, band interpolation and Boltzmann transport (14 atoms, 11 bands, 457 irreducible k-points): 8 s on 4 vCPUs (Intel Xeon).", "Together these used 2.2 vCPU-hours."]}}